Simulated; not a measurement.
{"material": "Al(111) on ZnAl₂O₄(001) (spinel structure)", "family": "metal films on ceramics with which they would react", "design": {"metal": "Al(111)", "substrate": "ZnAl2O4(001)"}, "interface": "Al(111) on ZnAl₂O₄(001) (spinel structure)", "metal_structure": "fcc", "model": "A clean film on a clean face, at 0 K. It is strained to a common cell with at least six of its atoms to a layer, and never to a smaller one or a multiple of that, even where the two lattices match, so it usually meets the face at many different sites. The work of adhesion is the work to part them, or twice the metal's surface energy if that is less. The contact angle follows from it by the Young–Dupré equation.", "method": "r²SCAN+rVV10 with PAW at 450 eV, in the DFT code. The learned potential PET-MAD searched for the face's reconstruction and the film's placing, and DFT relaxed the lowest that it found, with the ceramic's lower half held and the film's outer layers rigid. There is no dipole correction. Each material's crystal and surface energy, and an insulator's band edges, were calculated once beforehand, and aren't among this design's timed runs.", "check_against_measurements": {"summary": "This method failed its check. On 45 pairs that would react, changes in the work of adhesion were 1.3 J/m² from those of liquid drops, mostly read at second hand, where 0.45 was allowed and predicting none gives 0.94. Under half of the large changes had the right sign. The drops' works were divided by 0.78, for temperature. A real drop lies on the products of its reaction, while this film lies on the unreacted crystal. The angle was not scored, and the height and any barrier are unchecked.", "properties": {}}, "known_limit": "The work to part is the strained film's, while the metal's surface energy is the unstrained one. The contact angle, the cap on the work of adhesion and any interface energy therefore mix the two, and may be biased where the strain changes the film's area by over 5%, as it does in this cell. The size of that bias wasn't calculated.", "warnings": ["This face is polar, so half of its outermost plane was moved to the slab's other side. A real one may be compensated otherwise.", "To fit the cell, the film is strained by over 7% in one direction, far more than a thick film would hold. The work to part is that strained film's, while the metal's surface energy, which sets the contact angle and caps the work of adhesion, is the unstrained one."], "caution": "Some of these results are doubtful; see the notes after them.", "work_of_adhesion_J_per_m2": 1.01, "work_to_part_J_per_m2": 1.01, "work_to_part_before_sides_relax_J_per_m2": 2.2, "work_to_part_by_PET_MAD_J_per_m2": 0.77, "given_back_as_sides_relax_J_per_m2": {"film": 0.3, "ceramic": 0.89}, "contact_angle_degrees": 91, "metal_surface_energy_J_per_m2": 1.03, "ceramic_surface_energy_mean_of_both_faces_J_per_m2": 1.85, "first_layer_above_highest_ceramic_atom_angstrom": 1.58, "first_layer_to_nearest_ceramic_atom": {"Al–Zn": {"least_angstrom": 2.44, "mean_angstrom": 3.37, "film_atoms": 17, "film_atoms_near_the_least": 4, "near_means_within_angstrom": 0.35}, "Al–O": {"least_angstrom": 1.94, "mean_angstrom": 2.79, "film_atoms": 17, "film_atoms_near_the_least": 6, "near_means_within_angstrom": 0.35}, "Al–Al": {"least_angstrom": 2.91, "mean_angstrom": 3.28, "film_atoms": 17, "film_atoms_near_the_least": 11, "near_means_within_angstrom": 0.35}}, "in_the_top_angstrom_of_a_cell_of_the_bare_face": "8 O, 2 Zn and 4 Al", "area_angstrom2": 130.0, "film_principal_strains": [0.0861, 0.0216], "angle_as_laid_between_film_shortest_in_plane_bond_and_face_shortest_repeat_degrees": 9.5, "k_mesh": [3, 2, 1], "electron_barrier_with_HSE06_edges_eV": 2.03, "ceramic_HSE06_gap_on_its_mesh_eV": 6.05, "barrier_range_over_the_middle_atoms_eV": 0.77, "barrier_definition": "The bulk's HSE06 conduction edge, lined up on the electrostatic potential at the slab's middle atoms, less the slab's r²SCAN+rVV10 Fermi level. The range is the span of those atoms' line-ups. That span is between single sites of a thin, relaxed slab, and isn't the mean's error. In 173 test designs the innermost atoms alone moved the mean by at most about 0.25 eV.", "bulk_HSE06_and_r2SCAN_edges_seconds_on_16_CPUs": 11, "structure_relaxed_by_PET_MAD": {"cell_angstrom": [[5.701, 5.701, 0.0], [-11.401, 11.401, 0.0], [0.0, 0.0, 26.758]], "elements": ["Zn", "Zn", "O", "O", "O", "O", "O", "O", "O", "O", "Al", "Al", "Al", "Al", "Al", "Al", "Al", "Al", "O", "O", "O", "O", "O", "O", "O", "O", "Zn", "Zn", "Zn", "Zn", "O", "O", "O", "O", "O", "O", "O", "O", "Al", "Al", "Al", "Al", "Al", "Al", "Al", "Al", "O", "O", "O", "O", "O", "O", "O", "O", "Zn", "Zn", "Zn", "Zn", "O", "O", "O", "O", "O", "O", "O", "O", "Al", "Al", "Al", "Al", "Al", "Al", "Al", "Al", "O", "O", "O", "O", "O", "O", "O", "O", "Zn", "Zn", "Zn", "Zn", "O", "O", "O", "O", "O", "O", "O", "O", "Al", "Al", "Al", "Al", "Al", "Al", "Al", "Al", "O", "O", "O", "O", "O", "O", "O", "O", "Zn", "Zn", "Al", "Al", "Al", "Al", "Al", "Al", "Al", "Al", "Al", "Al", "Al", "Al", "Al", "Al", "Al", "Al", "Al", "Al", "Al", "Al", "Al", "Al", "Al", "Al", "Al", "Al", "Al", "Al", "Al", "Al", "Al", "Al", "Al", "Al", "Al", "Al", "Al", "Al", "Al", "Al", "Al", "Al", "Al", "Al", "Al", "Al", "Al", "Al", "Al", "Al", "Al", "Al", "Al", "Al", "Al", "Al", "Al", "Al", "Al", "Al", "Al", "Al", "Al", "Al", "Al", "Al", "Al", "Al"], "positions_angstrom": [[-1.383, 1.423, 5.756], [-7.084, 7.123, 5.756], [-0.003, 11.272, 5.501], [-5.703, 16.973, 5.501], [0.003, 5.433, 5.569], [-5.698, 11.134, 5.569], [-0.006, 8.817, 5.57], [-5.706, 14.518, 5.57], [0.001, 2.979, 5.5], [-5.7, 8.68, 5.5], [-7.091, 15.646, 5.832], [-1.391, 9.946, 5.832], [-1.383, 4.301, 5.815], [-7.084, 10.002, 5.815], [1.389, 4.306, 5.831], [-4.312, 10.006, 5.831], [1.381, 9.949, 5.815], [-4.32, 15.65, 5.815], [2.937, 5.52, 5.778], [-2.764, 11.221, 5.778], [-2.939, 5.522, 5.758], [-8.64, 11.222, 5.758], [2.761, 3.028, 5.777], [-2.939, 8.729, 5.777], [-2.764, 3.028, 5.759], [-8.465, 8.729, 5.759], [1.392, 1.43, 5.75], [-4.309, 7.131, 5.75], [-0.0, 7.126, 6.504], [-5.701, 12.826, 6.504], [1.598, 4.288, 7.665], [-4.103, 9.989, 7.665], [-4.108, 4.261, 7.643], [-9.809, 9.962, 7.643], [4.101, 4.26, 7.666], [-1.6, 9.961, 7.666], [-1.594, 4.288, 7.643], [-7.295, 9.989, 7.643], [-8.533, 14.25, 7.783], [-2.833, 8.549, 7.783], [2.829, 8.551, 7.751], [-2.872, 14.252, 7.751], [2.831, 5.701, 7.784], [-2.869, 11.402, 7.784], [-2.83, 5.699, 7.75], [-8.531, 11.4, 7.75], [-1.552, 7.122, 7.805], [-7.253, 12.823, 7.805], [4.068, 7.128, 7.784], [-1.633, 12.829, 7.784], [-4.069, 7.121, 7.783], [-9.77, 12.822, 7.783], [1.55, 7.128, 7.806], [-4.15, 12.828, 7.806], [-0.0, 9.976, 8.729], [-5.701, 15.677, 8.729], [-0.0, 4.276, 8.729], [-5.701, 9.976, 8.729], [-2.855, 8.389, 9.67], [-8.539, 14.127, 9.672], [2.856, 8.424, 9.664], [-2.864, 14.08, 9.634], [-2.855, 5.827, 9.664], [-8.538, 11.571, 9.633], [2.856, 5.86, 9.671], [-2.863, 11.526, 9.672], [-9.969, 12.852, 9.66], [-4.275, 7.092, 9.728], [1.432, 7.135, 9.755], [-4.286, 12.829, 9.708], [-1.433, 7.114, 9.756], [-7.12, 12.822, 9.71], [-1.428, 1.458, 9.726], [-7.135, 7.1, 9.665], [0.027, 2.735, 9.869], [-5.702, 8.35, 9.761], [-0.002, 8.41, 9.853], [-5.733, 14.093, 9.854], [-0.002, 0.202, 9.756], [-5.728, 5.816, 9.874], [0.001, 5.836, 9.856], [-5.674, 11.558, 9.858], [2.851, 4.319, 10.858], [-2.882, 13.173, 12.79], [-2.844, 4.276, 10.868], [-8.545, 9.976, 10.792], [-1.26, 7.12, 11.651], [-6.96, 12.836, 11.657], [-1.177, 1.423, 11.639], [-7.029, 7.129, 11.61], [1.327, 1.424, 11.598], [-4.521, 7.132, 11.64], [1.259, 7.125, 11.649], [-4.448, 12.823, 11.654], [-5.654, 17.13, 11.582], [-0.004, 11.433, 11.756], [0.001, 5.771, 11.71], [-5.718, 11.364, 11.728], [0.006, 8.477, 11.71], [-5.685, 14.295, 11.719], [0.01, 2.821, 11.746], [-5.743, 8.524, 11.587], [1.245, 4.306, 12.08], [-4.458, 9.882, 12.078], [1.23, 9.954, 12.074], [-4.522, 15.706, 11.738], [-1.229, 9.939, 12.071], [-6.932, 15.783, 12.095], [-1.212, 4.293, 12.087], [-6.875, 9.947, 11.754], [-2.84, 9.931, 10.853], [2.862, 1.116, 12.794], [1.479, 9.886, 13.97], [5.76, 12.924, 14.528], [4.23, 10.025, 13.988], [-0.1, 12.236, 14.635], [4.245, 15.398, 13.967], [2.785, 12.696, 14.37], [-1.775, 14.633, 14.585], [-3.177, 11.816, 14.832], [1.417, 15.22, 13.945], [-3.83, 16.707, 14.588], [-5.114, 14.163, 14.683], [-0.518, 17.214, 14.693], [-5.533, 19.073, 14.627], [-7.092, 16.195, 13.965], [-2.337, 19.533, 14.823], [-8.414, 18.73, 14.423], [-4.222, 21.541, 13.986], [2.777, 10.766, 16.613], [1.503, 8.124, 16.692], [5.738, 11.047, 16.596], [1.273, 13.173, 16.722], [-0.217, 10.368, 16.664], [4.187, 13.469, 16.692], [-0.418, 15.476, 16.778], [-1.726, 12.874, 16.786], [2.496, 15.731, 16.778], [-2.274, 17.737, 16.798], [-3.549, 15.117, 16.753], [0.817, 18.203, 16.84], [-4.018, 20.215, 16.759], [-5.305, 17.469, 16.776], [-6.596, 14.927, 16.813], [-7.02, 19.852, 16.712], [-8.334, 17.114, 16.694], [4.247, 11.772, 18.955], [2.905, 9.09, 18.955], [1.564, 6.407, 18.955], [2.57, 14.12, 18.955], [1.229, 11.437, 18.955], [-0.113, 8.754, 18.955], [0.893, 16.467, 18.955], [-0.448, 13.784, 18.955], [-1.789, 11.102, 18.955], [-0.783, 18.814, 18.955], [-2.125, 16.132, 18.955], [-3.466, 13.449, 18.955], [-2.46, 21.162, 18.955], [-3.801, 18.479, 18.955], [-5.143, 15.796, 18.955], [-5.478, 20.826, 18.955], [-6.819, 18.144, 18.955], [1.34, 9.76, 21.258], [5.7, 12.778, 21.258], [4.358, 10.096, 21.258], [-0.336, 12.108, 21.258], [4.023, 15.126, 21.258], [2.682, 12.443, 21.258], [-2.013, 14.455, 21.258], [-3.354, 11.772, 21.258], [1.005, 14.79, 21.258], [-3.69, 16.802, 21.258], [-5.031, 14.12, 21.258], [-0.672, 17.138, 21.258], [-5.366, 19.15, 21.258], [-6.708, 16.467, 21.258], [-2.348, 19.485, 21.258], [-8.384, 18.814, 21.258], [-4.025, 21.832, 21.258]]}, "structure_relaxed_by_DFT": {"cell_angstrom": [[5.701, 5.701, 0.0], [-11.401, 11.401, 0.0], [0.0, 0.0, 26.758]], "elements": ["Zn", "Zn", "O", "O", "O", "O", "O", "O", "O", "O", "Al", "Al", "Al", "Al", "Al", "Al", "Al", "Al", "O", "O", "O", "O", "O", "O", "O", "O", "Zn", "Zn", "Zn", "Zn", "O", "O", "O", "O", "O", "O", "O", "O", "Al", "Al", "Al", "Al", "Al", "Al", "Al", "Al", "O", "O", "O", "O", "O", "O", "O", "O", "Zn", "Zn", "Zn", "Zn", "O", "O", "O", "O", "O", "O", "O", "O", "Al", "Al", "Al", "Al", "Al", "Al", "Al", "Al", "O", "O", "O", "O", "O", "O", "O", "O", "Zn", "Zn", "Zn", "Zn", "O", "O", "O", "O", "O", "O", "O", "O", "Al", "Al", "Al", "Al", "Al", "Al", "Al", "Al", "O", "O", "O", "O", "O", "O", "O", "O", "Zn", "Zn", "Al", "Al", "Al", "Al", "Al", "Al", "Al", "Al", "Al", "Al", "Al", "Al", "Al", "Al", "Al", "Al", "Al", "Al", "Al", "Al", "Al", "Al", "Al", "Al", "Al", "Al", "Al", "Al", "Al", "Al", "Al", "Al", "Al", "Al", "Al", "Al", "Al", "Al", "Al", "Al", "Al", "Al", "Al", "Al", "Al", "Al", "Al", "Al", "Al", "Al", "Al", "Al", "Al", "Al", "Al", "Al", "Al", "Al", "Al", "Al", "Al", "Al", "Al", "Al", "Al", "Al", "Al", "Al"], "positions_angstrom": [[-1.383, 1.423, 5.756], [-7.084, 7.123, 5.756], [-0.003, 11.272, 5.501], [-5.703, 16.973, 5.501], [0.003, 5.433, 5.569], [-5.698, 11.134, 5.569], [-0.006, 8.817, 5.57], [-5.706, 14.518, 5.57], [0.001, 2.979, 5.5], [-5.7, 8.68, 5.5], [-7.091, 15.646, 5.832], [-1.391, 9.946, 5.832], [-1.383, 4.301, 5.815], [-7.084, 10.002, 5.815], [1.389, 4.306, 5.831], [-4.312, 10.006, 5.831], [1.381, 9.949, 5.815], [-4.32, 15.65, 5.815], [2.937, 5.52, 5.778], [-2.764, 11.221, 5.778], [-2.939, 5.522, 5.758], [-8.64, 11.222, 5.758], [2.761, 3.028, 5.777], [-2.939, 8.729, 5.777], [-2.764, 3.028, 5.759], [-8.465, 8.729, 5.759], [1.392, 1.43, 5.75], [-4.309, 7.131, 5.75], [-0.0, 7.126, 6.504], [-5.701, 12.826, 6.504], [1.598, 4.288, 7.665], [-4.103, 9.989, 7.665], [-4.108, 4.261, 7.643], [-9.809, 9.962, 7.643], [4.101, 4.26, 7.666], [-1.6, 9.961, 7.666], [-1.594, 4.288, 7.643], [-7.295, 9.989, 7.643], [-8.533, 14.25, 7.783], [-2.833, 8.549, 7.783], [2.829, 8.551, 7.751], [-2.872, 14.252, 7.751], [2.831, 5.701, 7.784], [-2.869, 11.402, 7.784], [-2.83, 5.699, 7.75], [-8.531, 11.4, 7.75], [-1.552, 7.122, 7.805], [-7.253, 12.823, 7.805], [4.068, 7.128, 7.784], [-1.633, 12.829, 7.784], [-4.069, 7.121, 7.783], [-9.77, 12.822, 7.783], [1.55, 7.128, 7.806], [-4.15, 12.828, 7.806], [0.0, 9.976, 8.729], [-5.701, 15.677, 8.729], [0.0, 4.276, 8.729], [-5.701, 9.976, 8.729], [-2.856, 8.391, 9.659], [-8.542, 14.135, 9.66], [2.853, 8.428, 9.654], [-2.866, 14.078, 9.618], [-2.856, 5.826, 9.654], [-8.542, 11.578, 9.617], [2.853, 5.86, 9.66], [-2.866, 11.522, 9.657], [-9.973, 12.856, 9.666], [-4.275, 7.095, 9.74], [1.432, 7.138, 9.767], [-4.287, 12.829, 9.711], [-1.435, 7.114, 9.768], [-7.122, 12.827, 9.713], [-1.431, 1.46, 9.739], [-7.136, 7.1, 9.671], [0.022, 2.739, 9.857], [-5.703, 8.349, 9.752], [-0.005, 8.41, 9.848], [-5.734, 14.094, 9.833], [-0.005, 0.205, 9.746], [-5.728, 5.817, 9.854], [0.002, 5.838, 9.848], [-5.677, 11.563, 9.83], [2.853, 4.327, 10.886], [-2.881, 13.129, 12.767], [-2.848, 4.277, 10.896], [-8.553, 9.98, 10.787], [-1.259, 7.116, 11.641], [-6.962, 12.834, 11.62], [-1.179, 1.429, 11.618], [-7.042, 7.12, 11.573], [1.326, 1.433, 11.567], [-4.53, 7.127, 11.622], [1.257, 7.128, 11.639], [-4.451, 12.819, 11.615], [-5.657, 17.129, 11.581], [-0.014, 11.422, 11.729], [0.002, 5.764, 11.703], [-5.721, 11.358, 11.691], [-0.003, 8.485, 11.709], [-5.688, 14.296, 11.699], [0.009, 2.832, 11.735], [-5.754, 8.524, 11.592], [1.239, 4.31, 12.068], [-4.482, 9.89, 12.051], [1.21, 9.958, 12.051], [-4.529, 15.705, 11.686], [-1.241, 9.944, 12.041], [-6.922, 15.778, 12.07], [-1.211, 4.296, 12.074], [-6.878, 9.952, 11.692], [-2.858, 9.932, 10.874], [2.852, 1.175, 12.77], [1.443, 9.884, 13.974], [5.739, 12.932, 14.499], [4.218, 10.012, 14.002], [-0.127, 12.256, 14.563], [4.188, 15.426, 13.953], [2.769, 12.662, 14.34], [-1.735, 14.651, 14.528], [-3.206, 11.815, 14.792], [1.338, 15.205, 13.952], [-3.808, 16.675, 14.527], [-5.046, 14.125, 14.608], [-0.594, 17.242, 14.631], [-5.543, 19.012, 14.54], [-7.039, 16.221, 13.973], [-2.318, 19.555, 14.78], [-8.446, 18.736, 14.355], [-4.193, 21.551, 14.0], [2.792, 10.74, 16.555], [1.509, 8.091, 16.638], [5.752, 11.011, 16.511], [1.265, 13.14, 16.658], [-0.21, 10.327, 16.556], [4.173, 13.416, 16.648], [-0.379, 15.476, 16.69], [-1.724, 12.849, 16.713], [2.526, 15.684, 16.669], [-2.28, 17.744, 16.723], [-3.533, 15.09, 16.688], [0.791, 18.182, 16.756], [-4.024, 20.186, 16.674], [-5.288, 17.466, 16.7], [-6.562, 14.942, 16.715], [-7.013, 19.816, 16.634], [-8.347, 17.085, 16.598], [4.252, 11.762, 18.844], [2.911, 9.08, 18.844], [1.57, 6.397, 18.844], [2.576, 14.11, 18.844], [1.234, 11.427, 18.844], [-0.107, 8.744, 18.844], [0.899, 16.457, 18.844], [-0.442, 13.774, 18.844], [-1.784, 11.092, 18.844], [-0.778, 18.804, 18.844], [-2.119, 16.122, 18.844], [-3.46, 13.439, 18.844], [-2.454, 21.152, 18.844], [-3.796, 18.469, 18.844], [-5.137, 15.786, 18.844], [-5.472, 20.816, 18.844], [-6.814, 18.134, 18.844], [1.346, 9.75, 21.147], [5.706, 12.768, 21.147], [4.364, 10.086, 21.147], [-0.33, 12.098, 21.147], [4.029, 15.116, 21.147], [2.688, 12.433, 21.147], [-2.007, 14.445, 21.147], [-3.348, 11.762, 21.147], [1.011, 14.78, 21.147], [-3.684, 16.792, 21.147], [-5.025, 14.11, 21.147], [-0.666, 17.128, 21.147], [-5.36, 19.14, 21.147], [-6.702, 16.457, 21.147], [-2.342, 19.475, 21.147], [-8.378, 18.804, 21.147], [-4.019, 21.822, 21.147]]}, "notes_on_the_results": {"warnings": ["The ceramic's top, from which the height is taken, is at its highest Zn, and 0.81 Å above the bare face's. Of the atoms in its outer 1 Å, 2 of 4 Zn have risen by 1.06 to 1.07 Å, 4 of 16 O have risen by 0.11 to 0.19 Å, 2 of 8 Al have risen by 0.10 to 0.11 Å, 2 of 4 Zn have sunk by 0.82 to 0.83 Å and 4 of 16 O have sunk by 0.11 to 0.20 Å. The rest have kept their heights within 0.1 Å.", "Relaxed from where they part, the two sides would give 1.13 J/m². The work to part is less, since a side lies lower when it's relaxed as it was first made.", "By PET-MAD's energies of known phases, these two would react, by 0.22 eV an atom. This is their contact before any new phase has grown."]}, "run_times": ["search of a film's placings with PET-MAD (180 atoms): 200 s on 16 vCPUs (AMD EPYC).", "r²SCAN+rVV10 relaxation of a slab, 5 runs (68 to 180 atoms): 70 to 671 s each on 16 vCPUs (AMD EPYC, Intel Xeon).", "r²SCAN+rVV10 levels of a slab (180 atoms): 81 s on 16 vCPUs (Intel Xeon)."]}